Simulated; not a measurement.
{"formula": "Ba4RhNBr2", "space_group": "P2/m", "property": "electric field gradients and quadrupole couplings", "method": {"name": "r²SCAN+rVV10", "program": "dft", "known_error": "In our tests on 74 crystals, 83 quadrupole couplings of various elements lay typically 10% from the measured ones, and within 25% four times in five, though small ones can be far off."}, "notes": ["The gradients are for atoms at rest. Vzz is the tensor's principal value of largest size. A coupling is the size of eQVzz/h, for the isotope's tabulated quadrupole moment Q (Stone, IAEA, INDC(NDS)-0833, 2021). A site's number counts its element's sites in the structure's order."], "caution": "Some of these results are doubtful; see the notes after them.", "values": {"sites": {"Ba1": {"Vzz_1e21_V_per_m2": 9.81, "asymmetry": 0.31, "isotope": "137Ba", "quadrupole_coupling_size_MHz": 56.0, "highest_NQR_line_MHz": 28.4}, "Ba2": {"Vzz_1e21_V_per_m2": -9.09, "asymmetry": 0.51, "isotope": "137Ba", "quadrupole_coupling_size_MHz": 51.9, "highest_NQR_line_MHz": 27.1}, "Rh": {"Vzz_1e21_V_per_m2": 2.95, "asymmetry": 0.09}, "N": {"Vzz_1e21_V_per_m2": -1.38, "asymmetry": 0.84, "isotope": "14N", "quadrupole_coupling_size_MHz": 0.68, "highest_NQR_line_MHz": 0.652}, "Br1": {"Vzz_1e21_V_per_m2": 2.73, "asymmetry": 0.7, "Vzz_axis": "at 38° to its shortest bond (to Ba)", "isotope": "79Br", "quadrupole_coupling_size_MHz": 20.4, "highest_NQR_line_MHz": 11.0}, "Br2": {"Vzz_1e21_V_per_m2": 3.88, "asymmetry": 0.56, "Vzz_axis": "at 48° to its shortest bond (to Ba)", "isotope": "79Br", "quadrupole_coupling_size_MHz": 29.0, "highest_NQR_line_MHz": 15.2}}}, "structure": {"cell": {"a": 7.443, "b": 4.293, "c": 8.235, "beta": 107.41}, "sites": [["Ba", "2m", 0.2786, 0, 0.8085], ["Ba", "2n", 0.2577, 0.5, 0.1966], ["Rh", "1a", 0, 0, 0], ["N", "1e", 0.5, 0.5, 0], ["Br", "1f", 0, 0.5, 0.5], ["Br", "1g", 0.5, 0, 0.5]], "relaxed_in": "r²SCAN+rVV10", "starting_structure": "a calculated one from the Alexandria database"}, "ground_state": {"method": "r²SCAN+rVV10", "program": "dft", "energy_above_hull_meV_per_atom": 10, "magnetic_order": "none"}, "notes_on_the_results": {"notes": ["By Löwdin's projections, Br1's p orbital along the axis of Vzz holds 1.79 electrons, and the two across it 1.82 each on average; Br2's p orbital along the axis of Vzz holds 1.75 electrons, and the two across it 1.81 each on average. These counts move charge from anions to cations, so they compare only between sites with like neighbours, and to about 0.03 electron. In our tests an imbalance of under 0.2 electron followed the gradient poorly.", "Where the asymmetry is near 1, Vzz's sign and axis say little.", "The remaining notes are on the crystal's structure and ground state.", "In our tests on compounds of Rh, Ir, Pd, Pt or Au with oxygen or a halogen, so narrow a gap in r²SCAN+rVV10 was typically 45 to 65% narrower than HSE06's, which may itself be too wide."]}, "run_times": {"this_property": ["r²SCAN+rVV10 single point with electric field gradients (8 atoms, 168 k-points): 25 s on 4 vCPUs (Intel Xeon).", "r²SCAN+rVV10 single point (8 atoms, 168 k-points): 30 s on 4 vCPUs (Intel Xeon).", "Together these used 3.7 vCPU-minutes."]}}